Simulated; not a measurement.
{"formula": "K2PbNp3S8", "space_group": "R3m", "property": "orbital make-up of the electronic states", "method": {"name": "r²SCAN+rVV10, with Löwdin's projections of the states", "program": "our DFT code", "known_error": "In our tests on 61 crystals, our DFT code and VASP agreed within 0.05 eV on a centre and 1 point on a share nine times in ten, but another choice of orbitals often changes a share by 10 to 60% of itself, and typically moves a centre by 0.1 eV, or by 0.3 for an early metal's d and 0.7 for a metal's p."}, "notes": ["Our DFT code projects the states on free atoms' orbitals, made orthogonal by Löwdin's method, and our own script averages over energy, so counts and shares are approximate.", "A shell's centre is the mean energy of the middle 80% of its filled states, over all its element's atoms, and its marks are the means around their 10% and 90% points. Its count includes its share of the bonds, so a formally empty shell has one too.", "Energies are from the valence-band top, and states are counted down to −12 eV, or −17 for K 3p, Pb 6s, Pb 6p, Np 6d and S 3p. A shell may have gaps between its marks, so its centre is a mean and needn't be a level. Weight in a distant band can pull a mark far out, and the centre too.", "In reality the 5f states of Np are much changed by spin–orbit coupling and by correlation, which are left out, so their figures are only a rough guide.", "The shares of the highest filled and the lowest empty state are means over any states that are degenerate with them. Those within 0.3 eV can differ, since a flatter band nearby can outweigh that state.", "The rest of the states lies in shells that aren't named, such as most elements' outer s, or in no orbital, as between the atoms. Most metals' empty p shells aren't projected on, so their neighbours' counts and shares take in part of that weight.", "The d shell of Np is wide enough to take in part of the neighbours' states, so its weight in the filled states can be too high.", "These states are calculated without spin–orbit coupling, which would split Pb 6p.", "The remaining notes are on the crystal's structure and ground state.", "A partly filled 5f shell has several states in r²SCAN, and a calculation can end in one that is up to 0.1 eV per atom above the lowest, with another gap and another ranking of the magnetic orders.", "The ground state's moments on neptunium are the spins alone, without the orbital moments that spin–orbit coupling brings. The real moments on neptunium, and their order, may be quite different, or they may vanish.", "r²SCAN puts the filled 5f levels of neptunium too high and the empty ones too low, so the real gap may be much wider than r²SCAN's.", "With spin–orbit coupling a gap in r²SCAN+rVV10 is usually too narrow, so it needn't be nearer the real one than the gap without.", "r²SCAN+rVV10 can choose the wrong magnetic order, or give one to a crystal that really has none."], "values": {"filled_shells": {"K 3p": {"electrons_per_atom": 6.0, "centre_eV": -13.01, "lower_mark_eV": -13.2, "upper_mark_eV": -12.5}, "Pb 6s": {"electrons_per_atom": 1.9, "centre_eV": -7.11, "lower_mark_eV": -10.0, "upper_mark_eV": -1.8}, "Pb 6p": {"electrons_per_atom": 1.5, "centre_eV": null, "lower_mark_eV": null, "upper_mark_eV": -0.9}, "Np 6d": {"electrons_per_atom": 2.3, "centre_eV": null, "lower_mark_eV": null, "upper_mark_eV": -1.5}, "Np 5f": {"electrons_per_atom": 3.9, "centre_eV": -0.75, "lower_mark_eV": -1.9, "upper_mark_eV": -0.1}, "S 3p": {"electrons_per_atom": 4.6, "centre_eV": -1.98, "lower_mark_eV": -3.2, "upper_mark_eV": -0.8}}, "shares_within_0.3_eV_of_the_valence_band_top_percent": {"Np 5f": 67, "S 3p": 28, "Np 6d": 2, "Pb 6p": 1, "Pb 6s": 1, "the rest": 2}, "shares_within_0.3_eV_of_the_conduction_band_bottom_percent": {"Np 5f": 85, "S 3p": 6, "Np 6d": 4, "Pb 6p": 2, "the rest": 3}, "shares_of_the_highest_filled_state_percent": {"Np 5f": 60, "S 3p": 34, "Pb 6s": 1, "Np 6d": 1, "Pb 6p": 1, "the rest": 2}, "shares_of_the_lowest_empty_state_percent": {"Np 5f": 88, "Pb 6p": 5, "S 3p": 3, "Np 6d": 2, "the rest": 3}}, "structure": {"cell": {"a": 8.127, "c": 22.457}, "sites": [["K", "3a", 0, 0, 0], ["K", "3a", 0, 0, 0.3655], ["Pb", "3a", 0, 0, 0.6152], ["Np", "9b", 0.1686, 0.8314, 0.8313], ["S", "3a", 0, 0, 0.2294], ["S", "3a", 0, 0, 0.7694], ["S", "9b", 0.1519, 0.8481, 0.103], ["S", "9b", 0.1756, 0.8244, 0.5643]], "relaxed_in": "r²SCAN+rVV10", "starting_structure": "a calculated one from the Alexandria database"}, "ground_state": {"method": "r²SCAN+rVV10", "program": "our DFT code", "energy_above_hull_meV_per_atom": 101, "magnetic_order": "antiferromagnetic"}, "notes_on_the_results": {"notes": ["Part of Pb 6p lies far down, among the s bands, which pull its lower mark down to −10.7 eV, and can pull its centre too, which comes out at −3.33 eV, so neither is given as a value.", "Part of Np 6d lies far down, among the s bands, which pull its lower mark down to −11.8 eV, and can pull its centre too, which comes out at −3.99 eV, so neither is given as a value.", "The highest energy at which K 3p holds most of the states is −12.80 eV, and the next band begins 0.15 eV above that."]}, "run_times": {"this_property": ["Our DFT code, r²SCAN+rVV10 single point with density of states (28 atoms, 48 k-points, 320-point k-mesh for the density of states, spin-polarised): 36 min on 16 vCPUs (Intel Xeon)."]}}